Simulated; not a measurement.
{"formula": "Ge2SeS", "space_group": "P2_1/m", "property": "point defect", "of": {"defect": "F on Se's site"}, "method": {"name": "DD-RSH-CAM supercell at one k-point, with the atoms held where r²SCAN+rVV10 left them after a search in PBEsol, and corrected for its size", "program": "VASP 6.6.1, with our DFT code for the band gap and the permittivities, and pydefect 0.10.1 for the correction", "known_error": "Seventeen donors' levels were 0.19 eV from measured ones on average, but the six deeper than 0.1 eV were 0.4 off and the worst 1.7."}, "notes": ["Charges from +1 to −1 were calculated, in a supercell of 48 atoms whose images lie 9.7 Å apart. There, at one mean-value k-point, away from Γ, VASP relaxed nine defect structures with PBEsol, and then, with r²SCAN+rVV10, the best at each charge that the defect held. A relaxation stops, often at its first step in the second functional, once it is predicted to gain under 4 meV more in the first or 8 meV in the second, and that gain is counted. One that runs out of steps may have up to 50 meV left. The size correction (after Kumagai and Oba) uses a static permittivity of 17 to 22 by axis.", "Only the nearest neighbours are listed, so longer bonds may be left out.", "The remaining notes are on the crystal's structure and ground state.", "The gap in r²SCAN+rVV10 is typically 20 to 30% too narrow, by our tests."], "caution": "Some of these results are doubtful; see the notes after them.", "structure": {"cell": {"a": 4.499, "b": 3.708, "c": 10.725, "beta": 90.54}, "sites": [["Ge", "2e", 0.1103, 0.25, 0.3669], ["Ge", "2e", 0.3631, 0.25, 0.8847], ["Se", "2e", 0.5082, 0.25, 0.6536], ["S", "2e", 0.9856, 0.25, 0.1462]], "relaxed_in": "r²SCAN+rVV10", "starting_structure": "an ordered model of a disordered alloy, made by putting other elements into a structure from the Materials Project or the Crystallography Open Database and relaxing it with the learned potential PET-OMat"}, "values": {"host_band_gap_eV": 1.5, "stable_charges": [1, -1], "transition_levels": [{"charges": "+1/-1", "above_valence_band_eV": 1.03, "below_conduction_band_eV": 0.47}]}, "ground_state": {"method": "r²SCAN+rVV10", "program": "our DFT code", "energy_above_hull_meV_per_atom": 30, "magnetic_order": "none"}, "repeats": [{"of": "the study of a defect in DD-RSH-CAM", "report": ["Our DFT code repeated one DD-RSH-CAM run for each charge that counts, on the structure that was picked from VASP's runs, with its own PAW files. Counting from the valence-band top, it has (+1/−1) at 1.01 eV (1.03 eV). VASP's values are in brackets. The gap, the step from the supercell's k-point to the true valence-band top and the permittivity weren't repeated. Our DFT code's orbitals weren't examined, so VASP's runs decide which states count."], "run_times": {"this_calculation": ["Our DFT code, DD-RSH-CAM single point, 4 runs (48 atoms, 1 k-point): from 3.0 min (charged cell) to 8.6 min (spin-polarised) on 16 vCPUs (AMD EPYC), summing to 18 min.", "pydefect, finite-size charge corrections, 2 runs: 2 to 3 s each on 4 vCPUs (AMD EPYC).", "Our DFT code, r²SCAN+rVV10 single point with band energies (8 atoms, 120 k-points, bands at 26 k-points): 14 s on 4 vCPUs (AMD EPYC).", "Together these used 4.8 vCPU-hours."]}}], "notes_on_the_results": {"notes": ["VASP then ran DD-RSH-CAM on three of the defect's structures and on the perfect cell, with the atoms held. Those are the states that were stable in r²SCAN or might become so, and the hybrid hasn't tested any other charge. The valence-band top is the perfect cell's highest level, moved by r²SCAN's step from its k-point to the true top, and the gap of 1.5 eV is DD-RSH-CAM's by our DFT code. DD-RSH-CAM's share of exact exchange falls from 100% at short range to 8% at long range, which is the inverse of the crystal's electronic permittivity, and is half way between at 0.4 Å.", "As the Fermi level rises through the gap, the defect's charge goes from +1 to −1. (+1/−1) lies 1.03 eV above the valence-band top and 0.47 eV below the conduction-band bottom. It takes more than one electron at once (negative U), and there the charge 0 lies 0.43 eV higher by a hydrogen-like estimate.", "Counting from the valence-band top, the study from r²SCAN+rVV10's energies, in HSE06's gap of 1.5 eV, has (+1/−1) at 0.94 eV. That puts (+1/−1) 0.61 eV below HSE06's conduction-band bottom.", "At a charge of +1, it has 2 Ge at 2.03 to 2.08 Å, where Se had 3 Ge at 2.54 to 2.57 Å, and lies 0.8 Å off the site, and one Ge atom has moved 0.7 Å away from the defect's site. At a charge of −1, it has 3 Ge at 1.88 to 2.68 Å, where Se had 3 Ge at 2.54 to 2.57 Å, and lies 1.0 Å off the site, and 3 Ge atoms have moved 0.6 to 0.7 Å off their sites.", "At a charge of −1, DD-RSH-CAM leaves a force of 0.7 eV/Å, net of any in the perfect cell, on an atom, so that state might gain up to some tenths of an eV by relaxing."]}, "run_times": {"this_property": ["Our DFT code, r²SCAN DFPT permittivity and Born charges with their ground state (8 atoms, 120 k-points, 360-point k-mesh for the density and further k-points of its own for the field's response): 80 s on 16 vCPUs (AMD EPYC).", "Our DFT code, RPA@r²SCAN dielectric matrix at one q-point with its ground state (8 atoms, 4 k-points, 746 empty bands, 150 eV screening cutoff): 14 s on 16 vCPUs (AMD EPYC).", "Our DFT code, DD-RSH-CAM single point (8 atoms, 96 k-points): 49 s on 16 vCPUs (AMD EPYC).", "Our DFT code, DD-RSH-CAM's screened stand-in single point with band energies (8 atoms, 96 k-points, bands at 4 k-points): 2.0 min on 16 vCPUs (AMD EPYC).", "Our DFT code, r²SCAN single point, 2 runs (8 atoms): 7 s (60 k-points) and 12 s (200 k-points) on 4 vCPUs (AMD EPYC).", "Our DFT code, r²SCAN single point with band energies, 3 runs (8 atoms): from 6 s (60 k-points, bands at 24 k-points) to 16 s (60 k-points, bands at 110 k-points) on 4 vCPUs (AMD EPYC), summing to 33 s.", "Our DFT code, HSE06 single point with band energies (8 atoms, 96 k-points, bands at 4 k-points): 1.8 min on 16 vCPUs (AMD EPYC).", "Our DFT code, r²SCAN DFPT Γ-point phonons, permittivity and Born charges with their ground state (8 atoms, 120 k-points, 360-point k-mesh for the density and further k-points of its own for the field's response): 2.0 min on 16 vCPUs (AMD EPYC).", "pydefect, finite-size charge corrections, 10 runs: 2 to 4 s each on 4 vCPUs, summing to 23 s.", "Its runs, timed or not, include those on the perfect crystal, and the semilocal search for the defect's structures."]}}